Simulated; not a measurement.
{"formula": "Y3Fe8Ni", "space_group": "R-3m", "property": "relaxed structure and formation energy", "method": {"name": "r²SCAN", "program": "dft", "known_error": "On magnetic metals in our tests, it missed measured formation enthalpies by 0.08 eV per atom and volumes by 2% on average. Its competing phases and elements may have used any of our builds. Put on one zero, their energies agreed within 0.13 meV per atom in nine of ten, but about one magnetic run in fifty ended in another state."}, "notes": ["A learned potential took the relaxation's first steps, and DFT finished it. No distortion of lower symmetry was looked for, except any that an order of spins or orbitals brings, so the crystal may be unstable against one.", "The hull is built from a list of measured and predicted phases of these elements, in the same method. Most of those were relaxed by a learned potential and then loosely by DFT, which in a few left the potential's cell as it was.", "In our tests the cohesive energies of 22 transition metals missed by 0.4 eV per atom on average, and a compound carries its elements' errors in proportion.", "The states at the Fermi level are averaged over about 0.1 eV.", "A label such as Y1 counts that element's sites, in the structure's order.", "Our list of phases has no other structure of this formula, so none was compared.", "r²SCAN puts the magnetic metals Cr, Fe and Co too low in energy beside many of their compounds, so one that has been made can seem unstable, most of all where that element is among its competing phases. In our tests, the formation energies of CoSb, Co₂P, Zr₂Co, HfCo₂, FeGe, FeSi and Cr₃Si lay about 0.1 to 0.2 eV per atom above measured ones, but those of Pt's alloys with Cr or Fe (CrPt₃, FePt, FePt₃ and Fe₃Pt) lay about as far below.", "r²SCAN can give a metal moments that are too large, or that the real one lacks, and can choose the wrong order."], "structure": {"cell": {"a": 5.136, "c": 24.579}, "sites": [["Y", "3a", 0, 0, 0], ["Y", "6c", 0, 0, 0.1419], ["Fe", "6c", 0, 0, 0.3328], ["Fe", "18h", 0.1665, 0.8335, 0.2523], ["Ni", "3b", 0, 0, 0.5]], "relaxed_in": "r²SCAN", "before_relaxation": {"source": "a calculated one from the Open Quantum Materials Database", "space_group": "R-3m", "cell": {"a": 5.074, "c": 24.405}, "sites": [["Y", "3a", 0, 0, 0], ["Y", "6c", 0, 0, 0.1419], ["Fe", "6c", 0, 0, 0.3327], ["Fe", "18h", 0.1662, 0.8338, 0.2523], ["Ni", "3b", 0, 0, 0.5]]}}, "values": {"formation_energy_eV_per_atom": -0.048, "energy_above_hull_meV_per_atom": 28, "cohesive_energy_eV_per_atom": 4.58, "band_gap_eV": 0.0, "states_at_fermi_level_per_eV_per_atom": 0.54, "unenhanced_sommerfeld_coefficient_mJ_per_K2_per_mol_of_atoms": 1.27, "density_g_per_cm3": 6.85, "volume_Å3_per_atom": 15.6, "magnetic_order": "ferromagnetic", "kind_of_order_is_decided_in_this_method": true, "net_moment_μB_per_formula_unit": 18.4, "dimensions_of_bonding": 3, "is_polar": false, "nearest_neighbours_Å": {"Fe–Fe": 2.47, "Fe–Ni": 2.58, "Y–Fe": 2.97}, "neighbours": {"Y1": "18 Fe (6 at 2.97 and 12 at 3.25 Å) and 2 Y at 3.49 Å", "Y2": "9 Fe (6 at 2.97 and 3 at 3.09 Å), 3 Ni at 3.03 Å and 4 Y (3 at 3.21 and 1 at 3.49 Å)", "Fe1": "9 Fe (3 at 2.47, 3 at 2.49 and 3 at 2.97 Å) and 3 Y at 2.97 Å", "Fe2": "6 Fe (1 at 2.47, 1 at 2.49 and 4 at 2.57 Å), 1 Ni at 2.58 Å and 5 Y (2 at 2.97, 1 at 3.09 and 2 at 3.25 Å) [icosahedron]", "Ni": "6 Fe at 2.58 Å and 6 Y at 3.03 Å [icosahedron]"}, "lowest_mixture_of_other_formulas": [{"formula": "Y6Fe23", "space_group": "Fm-3m", "share_of_atoms": 0.806, "formation_energy_eV_per_atom": -0.017, "structure_is_from": "the Materials Project"}, {"formula": "YNi", "space_group": "Pnma", "share_of_atoms": 0.167, "formation_energy_eV_per_atom": -0.374, "structure_is_from": "the Materials Project"}, {"formula": "Fe", "share_of_atoms": 0.028}], "energy_above_that_mixture_meV_per_atom": 28}, "notes_on_the_results": {"notes": ["The formation energy is relative to hcp Y (ferromagnetic in r²SCAN, unlike the real metal; the moments lower that metal by about 40 meV per Y atom), ferromagnetic bcc Fe and ferromagnetic fcc Ni.", "The relaxed crystal is itself among the listed phases, one from OQMD."]}, "run_times": {"relaxation_and_ground_state": ["The learned potential PET-OMat, first guess at the structure, which DFT may not use (12 atoms): 9 s on 4 vCPUs (AMD EPYC).", "r²SCAN single point (12 atoms, 64 k-points, spin-polarised): 37 s on 4 vCPUs (AMD EPYC).", "r²SCAN relaxation, 3 runs (spin-polarised): from 19 s (12 atoms, 256 k-points, 6 steps) to 44 s (24 atoms, 121 k-points, 6 steps) on 16 vCPUs (AMD EPYC), summing to 96 s.", "r²SCAN single point, 6 runs (12 atoms, 256 k-points, light settings): from 11 s to 34 s (spin-polarised) on 4 vCPUs (AMD EPYC), summing to 2.2 min.", "r²SCAN single point, 10 runs (spin-polarised): from 17 s (24 atoms, 128 k-points, light settings) to 37 s (24 atoms, 256 k-points) on 16 vCPUs (AMD EPYC), summing to 4.2 min.", "r²SCAN single point with band energies (12 atoms, 500 k-points, bands at 150 k-points, spin-polarised): 28 s on 16 vCPUs (AMD EPYC).", "Together these used 1.9 vCPU-hours."]}}